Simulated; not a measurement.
{"formula": "IrF5", "space_group": "C2/c", "property": "Mössbauer parameters", "of": {"nucleus": "193Ir"}, "method": {"name": "r²SCAN+rVV10", "program": "dft", "known_error": "These runs use the DFT code's usual PAW data, as the ground state did."}, "notes": ["The hyperfine field rests on the calculated magnetic order, leaves out its orbital and dipolar parts, which can be as large, and isn't given as a value. It has hardly been tested at this nucleus, and may be several times off.", "Spin–orbit coupling is left out, which can move the gradients at and beside Ir. In our tests it moved some heavy elements' by next to nothing, and Bi's in Bi₂Se₃ by over half.", "The gradients are those of the magnetic state, whose order, uneven filling of the orbitals or slight distortion can give a site a gradient or an asymmetry that the structure's symmetry forbids.", "The gradient at Ir depends on how its open d shell is filled, which spin–orbit coupling, left out here, can change. In our tests on four salts of Fe with nearly degenerate d orbitals, the splittings were mostly 1.6 to 3 times too large.", "The remaining notes are on the crystal's structure and ground state.", "Without a U, the gap in r²SCAN+rVV10 of a compound with moments on an open d shell can be several times too narrow.", "The magnetic orders were compared without spin–orbit coupling, which is strong on Ir, and can change which is lowest.", "r²SCAN+rVV10 can choose the wrong magnetic order, or give one to a crystal that really has none."], "caution": "The crystal's structure or ground state is in some doubt; see the notes after the results.", "structure": {"cell": {"a": 9.515, "b": 4.793, "c": 7.165, "beta": 112.44}, "sites": [["Ir", "4a", 0, 0, 0], ["F", "4e", 0, 0.1725, 0.25], ["F", "8f", 0.0955, 0.3181, 0.9514], ["F", "8f", 0.1923, 0.1423, 0.6393]], "relaxed_in": "r²SCAN+rVV10", "starting_structure": "a calculated one from the Alexandria database"}, "values": {"sites": {"Ir": {"isomer_shift_mm_per_s": -0.76, "quadrupole_splitting_mm_per_s": -6.89, "Vzz_1e21_V_per_m2": -43.6, "asymmetry": 0.38, "Vzz_axis": "at 59° to its shortest bond (to F)", "contact_hyperfine_field_T": null}}}, "ground_state": {"method": "r²SCAN+rVV10", "program": "dft", "energy_above_hull_meV_per_atom": 36, "magnetic_order": "antiferromagnetic"}, "notes_on_the_results": {"notes": ["The parameters are for atoms at rest. Velocities are for the γ ray of 73 keV. The splitting has the sign of eQVzz, for the ground level's tabulated quadrupole moment Q of +751 mb (Stone, IAEA, INDC(NDS)-0833, 2021).", "At Ir the calculation gives a contact hyperfine field of size 77.4 T.", "By Löwdin's projections in the DFT code, Ir's d orbitals hold 6.43 electrons, and dxy + dx²−y² − (dxz + dyz)/2 − dz² is −0.32, with z along the axis of Vzz. These counts move charge from anions to cations, so they compare only between sites with like neighbours, and to about 0.03 electron. A positive imbalance makes Vzz more positive, but uneven p orbitals, which aren't counted, often outweigh it.", "The isomer shift is against Ir metal, from the density at the nucleus by a straight line that is fitted to the measured shifts of 7 sites. So few sites make the known error itself unsure, and five of them are complex ions, which we calculated in salts of our own choice.", "The remaining notes are on the crystal's structure and ground state.", "By the formula's charges, its Ir has four 5d electrons, and in an octahedron spin–orbit coupling usually leaves such an ion with no moment (J = 0). So the real crystal may well have no moments on Ir, and no order of them. In our tests K₂OsBr₆ and Ba₂YIrO₆ kept their moments even with the coupling, though both are really non-magnetic (Warzanowski et al., doi:10.1103/PhysRevB.108.125120, 2023; and Hammerath et al., arXiv:1707.06027, 2017)."]}, "run_times": {"this_property": ["r²SCAN+rVV10 single point with electric field gradients (24 atoms, 140 k-points, spin-polarised): 56 s on 4 vCPUs (Intel Xeon).", "r²SCAN+rVV10 single point (24 atoms, 140 k-points, spin-polarised): 39 s on 16 vCPUs (AMD EPYC).", "Together these used 14 vCPU-minutes."]}}